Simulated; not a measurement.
{"formula": "La2CuIrO6", "space_group": "P2_1/m", "property": "relaxed structure and formation energy", "method": {"name": "r²SCAN+U (U = 3 eV on Cu)", "program": "our DFT code", "known_error": "On oxides, oxysalts and halides of mono- and divalent Cu in our tests, each left out of the fit of its elements' energies, it missed measured formation enthalpies by 0.02 eV per atom on average. Its competing phases and elements may have used any of our builds. Put on one zero, their energies agreed within 0.13 meV per atom in nine of ten, but about one magnetic run in fifty ended in another state."}, "notes": ["A learned potential took the relaxation's first steps, and DFT finished it. No distortion of lower symmetry was looked for, except any that an order of spins or orbitals brings, so the crystal may be unstable against one.", "The values with spin–orbit coupling rest on a further run, with no atom moved and the spins started along c. All the others leave it out. In our tests on six compounds, our DFT code and VASP differed by 0.01 eV per atom on average in the coupling's effect on the formation energy.", "The hull is built from a list of measured and predicted phases of these elements, in the same method. Most of those were relaxed by a learned potential and then loosely by DFT, which in a few left the potential's cell as it was.", "The energies of the metals with a U, and of O₂, F₂ and Cl₂, each have a shift that is fitted to measured formation enthalpies.", "A label such as La1 counts that element's sites, in the structure's order.", "The formation energy is relative to double hcp La, Cu's fitted energy, fcc Ir and O₂'s fitted energy.", "The magnetic orders were compared without spin–orbit coupling, which is strong on Ir, and can change which is lowest.", "r²SCAN+U can choose the wrong magnetic order, or give one to a crystal that really has none."], "caution": "Some of these results are doubtful; see the notes after them.", "values": {"formation_energy_eV_per_atom": -2.384, "energy_above_hull_meV_per_atom": 18, "band_gap_eV": 0.0, "states_at_fermi_level_per_eV_per_atom": 0.15, "unenhanced_sommerfeld_coefficient_mJ_per_K2_per_mol_of_atoms": 0.35, "density_g_per_cm3": 8.35, "volume_Å3_per_atom": 12.52, "magnetic_order": "ferrimagnetic", "kind_of_order_is_decided_in_this_method": false, "net_moment_μB_per_formula_unit": 1.0, "formation_energy_with_spin_orbit_eV_per_atom": -2.4, "band_gap_with_spin_orbit_eV": 0.0, "states_at_fermi_level_with_spin_orbit_per_eV_per_atom": 0.17, "dimensions_of_bonding": 3, "is_polar": false, "nearest_neighbours_Å": {"Cu–O": 1.94, "Ir–O": 2.01, "La–O": 2.36}, "neighbours": {"La1 and La2": "9 O at 2.40 to 2.99 Å [more O from 3.21 Å]", "La3": "8 O at 2.43 to 2.68 Å [2 more O at 3.39 Å]", "La4": "11 O (6 at 2.36 to 2.63 and 5 at 2.97 to 3.26 Å) [1 more O at 3.64 Å]", "Cu1 and Cu2": "6 O (4 at 1.94 to 1.97 and 2 at 2.36 to 2.37 Å) [CuO₆ octahedron, uneven bonds]", "Ir1 and Ir2": "6 O at 2.01 to 2.03 Å [IrO₆ octahedron, angles 84 to 96°]", "O1 and O2": "2 Ir at 2.01 to 2.02 Å (142 to 144° apart) and 2 La at 2.50 to 2.69 Å", "O3": "2 Cu at 1.94 Å (161° apart) and 3 La (1 at 2.36, 1 at 2.43 and 1 at 2.99 Å)", "O4": "2 Cu at 1.94 Å (158° apart) and 4 La (2 at 2.43 to 2.55 and 2 at 2.97 to 2.99 Å)", "O5 and O8": "1 Ir at 2.01 to 2.03 Å, 1 Cu at 2.36 to 2.37 Å and 3 La at 2.40 to 2.70 Å", "O6": "2 Ir at 2.02 and 2.03 Å (142° apart) and 3 La (1 at 2.47, 1 at 2.77 and 1 at 3.20 Å)", "O7": "2 Cu at 1.96 and 1.97 Å (154° apart) and 3 La (1 at 2.42, 1 at 2.60 and 1 at 2.68 Å)"}, "shortest_distances_of_other_pairs_Å": {"La–Cu": 3.13, "La–Ir": 3.35, "La–La": 3.77, "Cu–Cu": 3.82, "Ir–Ir": 3.82}, "lowest_mixture_of_other_formulas": [{"formula": "La5Ir2O12", "space_group": "C2/m", "share_of_atoms": 0.633, "formation_energy_eV_per_atom": -2.903, "structure_is_from": "Alexandria"}, {"formula": "La3Ir3O11", "space_group": "Pn-3", "share_of_atoms": 0.189, "formation_energy_eV_per_atom": -2.3, "structure_is_from": "the Materials Project"}, {"formula": "CuO", "space_group": "C2/c", "share_of_atoms": 0.111, "formation_energy_eV_per_atom": -0.813, "structure_is_from": "the Materials Project"}, {"formula": "Cu2O", "space_group": "Pn-3m", "share_of_atoms": 0.067, "formation_energy_eV_per_atom": -0.575, "structure_is_from": "the Materials Project"}], "energy_above_that_mixture_meV_per_atom": 18}, "structure": {"cell": {"a": 7.67, "b": 7.641, "c": 8.551, "beta": 91.43}, "sites": [["La", "2e", 0.2143, 0.25, 0.2461], ["La", "2e", 0.2276, 0.25, 0.7991], ["La", "2e", 0.7185, 0.25, 0.7866], ["La", "2e", 0.7233, 0.25, 0.2412], ["Cu", "2a", 0, 0, 0], ["Cu", "2b", 0.5, 0, 0], ["Ir", "2c", 0, 0, 0.5], ["Ir", "2d", 0.5, 0, 0.5], ["O", "2e", 0.0776, 0.25, 0.5323], ["O", "2e", 0.4733, 0.25, 0.4304], ["O", "2e", 0.5389, 0.25, 0.0167], ["O", "2e", 0.9625, 0.25, 0.973], ["O", "4f", 0.0437, 0.5424, 0.7299], ["O", "4f", 0.2477, 0.5442, 0.4337], ["O", "4f", 0.2508, 0.0396, 0.0371], ["O", "4f", 0.4488, 0.0445, 0.7282]], "relaxed_in": "r²SCAN+U (U = 3 eV on Cu)", "before_relaxation": {"source": "a guess, made by putting other elements into another crystal's structure, and relaxing or resizing it with learned potentials", "space_group": "P2_1/m", "cell": {"a": 7.636, "b": 7.625, "c": 8.545, "beta": 91.45}, "sites": [["La", "2e", 0.2142, 0.25, 0.2449], ["La", "2e", 0.2293, 0.25, 0.799], ["La", "2e", 0.7189, 0.25, 0.7829], ["La", "2e", 0.7236, 0.25, 0.2334], ["Cu", "2a", 0, 0, 0], ["Cu", "2b", 0.5, 0, 0], ["Ir", "2c", 0, 0, 0.5], ["Ir", "2d", 0.5, 0, 0.5], ["O", "2e", 0.0558, 0.25, 0.5459], ["O", "2e", 0.4819, 0.25, 0.4251], ["O", "2e", 0.53, 0.25, 0.0116], ["O", "2e", 0.9657, 0.25, 0.9769], ["O", "4f", 0.045, 0.5446, 0.732], ["O", "4f", 0.2479, 0.5316, 0.4311], ["O", "4f", 0.2497, 0.033, 0.0333], ["O", "4f", 0.4522, 0.0472, 0.73]]}}, "notes_on_the_results": {"notes": ["The states at the Fermi level are averaged over about 0.1 eV. Its bands overlap so little that this average may be what gives it most of them, so they and the Sommerfeld coefficient are only rough.", "Through its 8 to 11 O, each La shares faces with 2 to 4 La, 2 to 4 Cu and 0 to 2 Ir, edges with 0 to 3 La, 0 to 2 Cu and 2 Ir, and corners with 6 to 9 La, 0 to 2 Cu and 0 to 2 Ir. Through its 6 O, Cu1 shares faces with 6 La, edges with 2 La, and corners with 4 Cu (Cu–O–Cu 154 to 158°) and 2 Ir. Through its 6 O, Cu2 shares faces with 6 La, and corners with 2 La, 4 Cu (Cu–O–Cu 154 to 161°) and 2 Ir. Through its 6 O, each Ir shares faces with 2 La, edges with 4 La, and corners with 2 La, 2 Cu and 4 Ir (Ir–O–Ir 142 to 144°).", "Another structure of this formula, one from the Materials Project in space group P2_1/c, lies 6 meV per atom above the crystal.", "The relaxed crystal is itself among the listed phases, one built by analogy with a form of La₂CuSnO₆.", "The magnetic order is undecided, since the lowest states are too close to rank with confidence.", "In its magnetic order, a distortion shifts atoms by up to 0.03 Å, which is averaged out in the structure that is given.", "Occupations of the d shells' natural orbitals, out of 1 for each spin, with U = 3 eV on Cu: Cu1, majority 1.00 × 2, 0.99, 0.98 × 2 and minority 1.00 × 2, 0.99, 0.98, 0.40; Cu2, majority 1.00, 0.99 × 2, 0.98 × 2 and minority 1.00, 0.99 × 2, 0.98, 0.40.", "The electrons with a U may settle in several states, and this is the lowest that a search found in this cell.", "It has no gap, as the valence and conduction bands overlap, by at least 0.11 eV.", "With spin–orbit coupling it has no gap, as the valence and conduction bands, of both spins together, overlap by at least 0.11 eV. Without it there is none, as they overlap by at least 0.11 eV. The two overlaps come from different k-points, so a change in them needn't all be the coupling's.", "The crystal comes out as a metal with its U, which suits insulators: a U favours moments, and an order of charges or orbitals that would open a gap can be missed."]}, "run_times": {"relaxation_and_ground_state": ["The learned potential PET-MAD, first guess at the structure, which DFT may not use (40 atoms): 14 s on 4 vCPUs (Intel Xeon).", "Our DFT code, r²SCAN+U single point, 58 runs: from 9 s (40 atoms, 12 k-points, spin-polarised, light settings) to 4.8 min (40 atoms, 192 k-points, spin-polarised) on 16 vCPUs, summing to 1.7 h.", "Our DFT code, r²SCAN+U search for the lowest filling of the orbitals (40 atoms, 8 k-points, spin-polarised, light settings): 24 min on 4 vCPUs (Intel Xeon).", "Our DFT code, r²SCAN+U search for the lowest filling of the orbitals (40 atoms, 8 k-points, spin-polarised, light settings): 5.9 min on 16 vCPUs (Intel Xeon).", "Our DFT code, r²SCAN+U relaxation, 4 runs (40 atoms, 90 k-points, spin-polarised): from 2.6 min (8 steps) to 7.2 min (12 steps) on 16 vCPUs, summing to 19 min.", "Our DFT code, r²SCAN+U single point, 9 runs (40 atoms, 54 k-points, spin-polarised, light settings): 1.8 to 34 min each on 16 vCPUs, summing to 85 min.", "Our DFT code, r²SCAN+U single point (40 atoms, 54 k-points, spin-polarised, light settings): 7.5 min on 32 vCPUs (Intel Xeon).", "Our DFT code, r²SCAN+U single point with band energies, 3 runs (40 atoms, 192 k-points, spin-polarised): from 77 s (bands at 7 k-points) to 3.5 min (bands at 29 k-points) on 16 vCPUs, summing to 7.7 min.", "Our DFT code, r²SCAN+U single point with density of states (40 atoms, 48 k-points, 384-point k-mesh for the density of states, spin-polarised): 3.6 min on 16 vCPUs (Intel Xeon).", "Our DFT code, r²SCAN+U+SOC single point with density of states (40 atoms, 48 k-points, 384-point k-mesh for the density of states): 24 min on 16 vCPUs (Intel Xeon).", "Our DFT code, r²SCAN+U+SOC single point with band energies (40 atoms, 48 k-points, bands at 19 k-points): 2.7 min on 16 vCPUs (AMD EPYC).", "Together these used 72 vCPU-hours."]}}